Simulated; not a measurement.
{"material": "Nb₅Te₄ on Si(001)", "family": "metallic compounds on silicon and germanium", "design": {"semiconductor": "Si", "face": "(001)", "contact": "Nb5Te4"}, "name": "Nb₅Te₄ on Si(001)", "semiconductor": "Si", "semiconductor_face": "(001)", "contact": "Nb5Te4", "contact_structure": "relaxed from COD 1522884", "contact_space_group": "I4/m", "spin": "none, so any magnetic order is left out", "terminating_element": null, "segregated_element": null, "method": "Periodic cells of alternating semiconductor and contact, each with two interfaces and its own orientation of the contact, which takes the strain. The learned potential PET-MAD chose each cell's endings and arrangement. Our DFT code then relaxed all but the semiconductor's middle in r²SCAN (PAW, 480 eV). A barrier joins r²SCAN's Fermi level to the bulk's HSE06 band edges through the electrostatic potential in that middle, with spin–orbit coupling in the valence edge. It and the interface energy are means of the cell's two interfaces. The interface energy is against the bulk semiconductor and the strained contact, whose strain energy is the learned potential's, at the chemical potentials given, which are in the middle of any range that is left free, and against the pure element for any added atoms. That with no reservoir has each cell at the potentials that favour it least, of those that the two crystals allow. A relaxation has settled once its forces are under 0.12 eV/Å and the next step promises under 0.03 eV, or once they are under 0.35 eV/Å and two steps have gained under 0.03 eV.", "check_against_measurements": {"summary": "This method failed its comparison with measurements on such contacts. Against published barriers of 12 compound contacts on Si and Ge, half of them sputtered nitrides and most with one reading, it was 0.30 eV off (root mean square). The difference between two contacts was 0.36 eV off, which is worse than the 0.26 eV of predicting none, and had the right sign in only 7 of 18 pairs that differ by 0.2 eV or more. Three of the nitrides, including the worst miss, had an amorphous layer at the interface, which the calculation lacks, but it fails without them too. SiGe and interface energies are unchecked. So these values are this method's, and aren't known to be a real contact's.", "properties": {}}, "notes": ["with one cell, the barrier is that of the arrangement found, and another search could give a different one", "every interface is clean and at 0 K; the search lets the outer 3 to 4 Å of each crystal mix, which for a reactive metal can take up most or all of the contact, as that may be only 11 Å thick", "the search is short and can miss the lowest arrangement, and the barriers have no image lowering or band bending", "the k-mesh is shifted to leave out the zone's centre, so states at a band's very edge aren't sampled; a negative barrier means that the Fermi level lies in the band, and its size is rough", "VASP supplied the band edges' small steps from the k-mesh to the true extrema, and the spin–orbit shift"], "electron_barrier_eV": 0.43, "hole_barrier_eV": 0.69, "hse06_band_gap_eV": 1.12, "interface_energy_J_per_m2": 0.73, "interface_energy_with_no_reservoir_J_per_m2": 0.81, "values_are": "means over the cells", "cells_without_a_result": 0, "barrier_standard_error_eV": 0.14, "barrier_standard_error_is": "from the 0.14 eV by which such a contact's cells usually scatter", "chemical_potentials_against_the_elements_eV": {"Si": 0.0, "Nb": -0.4, "Te": -0.5}, "cells": [{"contact_face": "(101)", "contact_strains_percent": [4.9, -1.2], "area_angstrom2": 59.2, "formula": "Nb21Si64Te18", "electron_barrier_eV": 0.43, "hole_barrier_eV": 0.69, "interface_energy_J_per_m2": 0.73, "k_mesh": [4, 4, 1], "largest_force_eV_per_angstrom": 0.168, "relaxation_settled": true, "thickest_mixed_layer_angstrom": 0.0, "contact_atoms": 39, "contact_atoms_over_3.6_angstrom_from_the_semiconductors": 27, "structure_from_the_learned_potential": {"lattice_angstrom": [[7.693, 0.0, 0.0], [0.0, 7.693, 0.0], [3.375, 2.282, 37.278]], "species": ["Te", "Nb", "Nb", "Nb", "Nb", "Te", "Te", "Nb", "Te", "Si", "Si", "Si", "Si", "Si", "Si", "Si", "Si", "Si", "Si", "Si", "Si", "Si", "Si", "Si", "Si", "Si", "Si", "Si", "Si", "Si", "Si", "Si", "Si", "Si", "Si", "Si", "Si", "Si", "Si", "Si", "Si", "Si", "Si", "Si", "Si", "Si", "Si", "Si", "Si", "Si", "Si", "Si", "Si", "Si", "Si", "Si", "Si", "Si", "Si", "Si", "Si", "Si", "Si", "Si", "Si", "Si", "Si", "Si", "Si", "Si", "Si", "Si", "Si", "Te", "Nb", "Te", "Te", "Nb", "Nb", "Nb", "Nb", "Te", "Te", "Nb", "Te", "Te", "Nb", "Nb", "Nb", "Nb", "Te", "Te", "Nb", "Te", "Te", "Nb", "Nb", "Nb", "Nb", "Te", "Te", "Nb", "Te"], "cartesian_positions_angstrom": [[6.363, 3.071, -14.062], [2.108, 7.077, -14.135], [3.91, 4.47, -14.029], [7.119, 5.662, -13.093], [1.024, 3.21, -12.514], [4.566, 6.91, -12.7], [0.618, 0.281, -11.885], [2.119, 5.598, -11.734], [3.737, 3.334, -11.439], [7.551, 4.943, -10.46], [0.051, 2.564, -10.095], [3.865, 6.626, -10.07], [3.823, 1.334, -9.775], [1.797, 5.744, -8.991], [5.815, 5.775, -8.974], [5.854, 1.918, -8.791], [1.858, 1.95, -8.699], [1.842, 7.634, -7.504], [5.89, 7.649, -7.496], [5.714, 3.893, -7.514], [1.952, 3.922, -7.473], [3.846, 3.864, -6.1], [3.86, -0.022, -6.189], [-0.02, 3.869, -6.153], [0.016, -0.017, -6.062], [3.846, 5.77, -4.76], [3.846, 1.923, -4.76], [0.0, 5.77, -4.76], [0.0, 1.923, -4.76], [5.77, 1.923, -3.4], [5.77, 5.77, -3.4], [1.923, 1.923, -3.4], [1.923, 5.77, -3.4], [5.77, 3.846, -2.04], [5.77, 7.693, -2.04], [1.923, 3.846, -2.04], [1.923, 7.693, -2.04], [0.0, 0.0, -0.68], [0.0, 3.846, -0.68], [3.846, 0.0, -0.68], [3.846, 3.846, -0.68], [0.0, 1.923, 0.68], [0.0, 5.77, 0.68], [3.846, 1.923, 0.68], [3.846, 5.77, 0.68], [1.923, 5.77, 2.04], [1.923, 1.923, 2.04], [5.77, 5.77, 2.04], [5.77, 1.923, 2.04], [1.923, 7.693, 3.4], [1.923, 3.846, 3.4], [5.77, 7.693, 3.4], [5.77, 3.846, 3.4], [3.846, 3.846, 4.76], [3.846, 0.0, 4.76], [0.0, 3.846, 4.76], [0.0, 0.0, 4.76], [3.865, 5.745, 6.154], [3.832, 1.94, 6.061], [7.691, 5.752, 6.098], [7.68, 1.944, 6.191], [1.892, 5.697, 7.47], [5.825, 5.724, 7.514], [5.65, 1.969, 7.5], [2.007, 1.986, 7.503], [1.991, 7.669, 8.694], [5.686, 0.005, 8.792], [5.733, 3.843, 8.975], [2.049, 3.875, 8.992], [0.025, 0.582, 9.768], [-0.014, 2.98, 10.067], [3.794, 7.045, 10.09], [3.988, 4.665, 10.457], [0.131, 6.285, 11.441], [1.726, 4.007, 11.73], [3.238, 1.634, 11.889], [6.979, 2.706, 12.705], [2.828, 6.401, 12.515], [4.43, 3.946, 13.096], [7.648, 5.143, 14.031], [1.742, 2.547, 14.14], [5.188, 6.541, 14.063], [1.189, 7.532, 14.763], [2.723, 4.995, 15.128], [4.307, 2.386, 15.421], [0.141, 3.425, 16.267], [3.628, 7.454, 16.294], [5.356, 4.837, 16.372], [0.968, 6.031, 17.149], [2.694, 3.486, 17.546], [6.128, 7.318, 17.617], [1.962, 0.776, 18.391], [3.619, 5.952, 18.643], [5.271, 3.434, 18.888], [1.106, 4.575, 19.66], [4.535, 0.722, 19.726], [6.275, 5.867, 20.134], [1.875, 7.054, 20.905], [3.605, 4.451, 20.988], [7.088, 0.78, 21.015], [2.924, 1.818, 21.856], [4.515, 6.911, 22.15], [6.048, 4.371, 22.516]]}, "structure_relaxed_in_r2scan": {"lattice_angstrom": [[7.693, 0.0, 0.0], [0.0, 7.693, 0.0], [3.698, 2.295, 37.564]], "species": ["Te", "Nb", "Nb", "Nb", "Nb", "Te", "Te", "Nb", "Te", "Si", "Si", "Si", "Si", "Si", "Si", "Si", "Si", "Si", "Si", "Si", "Si", "Si", "Si", "Si", "Si", "Si", "Si", "Si", "Si", "Si", "Si", "Si", "Si", "Si", "Si", "Si", "Si", "Si", "Si", "Si", "Si", "Si", "Si", "Si", "Si", "Si", "Si", "Si", "Si", "Si", "Si", "Si", "Si", "Si", "Si", "Si", "Si", "Si", "Si", "Si", "Si", "Si", "Si", "Si", "Si", "Si", "Si", "Si", "Si", "Si", "Si", "Si", "Si", "Te", "Nb", "Te", "Te", "Nb", "Nb", "Nb", "Nb", "Te", "Te", "Nb", "Te", "Te", "Nb", "Nb", "Nb", "Nb", "Te", "Te", "Nb", "Te", "Te", "Nb", "Nb", "Nb", "Nb", "Te", "Te", "Nb", "Te"], "cartesian_positions_angstrom": [[6.255, 3.168, -14.104], [1.992, 7.118, -14.112], [3.732, 4.488, -13.979], [7.058, 5.736, -13.112], [0.973, 3.355, -12.548], [4.48, 6.949, -12.78], [0.511, 0.386, -11.883], [2.07, 5.692, -11.734], [3.607, 3.307, -11.48], [7.583, 4.937, -10.429], [0.088, 2.54, -10.085], [3.851, 6.637, -10.066], [3.85, 1.334, -9.816], [1.799, 5.756, -8.98], [5.789, 5.755, -8.993], [5.869, 1.914, -8.81], [1.892, 1.926, -8.694], [1.836, 7.623, -7.487], [5.885, 7.639, -7.514], [5.72, 3.878, -7.522], [1.969, 3.91, -7.483], [3.854, 3.862, -6.099], [3.862, -0.024, -6.19], [-0.009, 3.873, -6.165], [0.003, -0.019, -6.061], [3.846, 5.77, -4.76], [3.846, 1.923, -4.76], [0.0, 5.77, -4.76], [0.0, 1.923, -4.76], [5.77, 1.923, -3.4], [5.77, 5.77, -3.4], [1.923, 1.923, -3.4], [1.923, 5.77, -3.4], [5.77, 3.846, -2.04], [5.77, 7.693, -2.04], [1.923, 3.846, -2.04], [1.923, 7.693, -2.04], [0.0, 0.0, -0.68], [0.0, 3.846, -0.68], [3.846, 0.0, -0.68], [3.846, 3.846, -0.68], [0.0, 1.923, 0.68], [0.0, 5.77, 0.68], [3.846, 1.923, 0.68], [3.846, 5.77, 0.68], [1.923, 5.77, 2.04], [1.923, 1.923, 2.04], [5.77, 5.77, 2.04], [5.77, 1.923, 2.04], [1.923, 7.693, 3.4], [1.923, 3.846, 3.4], [5.77, 7.693, 3.4], [5.77, 3.846, 3.4], [3.846, 3.846, 4.76], [3.846, 0.0, 4.76], [0.0, 3.846, 4.76], [0.0, 0.0, 4.76], [3.862, 5.745, 6.162], [3.846, 1.946, 6.06], [7.688, 5.755, 6.1], [7.691, 1.947, 6.192], [1.885, 5.704, 7.478], [5.823, 5.752, 7.523], [5.663, 1.98, 7.501], [2.024, 2.002, 7.504], [1.984, 7.684, 8.687], [5.662, 0.028, 8.815], [5.762, 3.863, 8.971], [2.089, 3.884, 9.006], [0.016, 0.608, 9.773], [0.02, 3.001, 10.062], [3.761, 7.062, 10.113], [3.998, 4.696, 10.441], [0.185, 6.307, 11.412], [1.79, 4.027, 11.807], [3.226, 1.606, 11.81], [7.002, 2.666, 12.646], [2.73, 6.467, 12.672], [4.379, 3.866, 13.052], [7.643, 5.114, 13.929], [1.764, 2.35, 14.136], [5.2, 6.425, 13.976], [0.977, 7.505, 14.816], [2.65, 4.896, 15.049], [4.346, 2.238, 15.328], [0.059, 3.342, 16.179], [3.522, 7.372, 16.047], [5.252, 4.696, 16.273], [0.946, 5.891, 17.058], [2.628, 3.345, 17.334], [6.008, 7.168, 17.568], [1.996, 0.6, 18.397], [3.542, 5.787, 18.39], [5.12, 3.342, 18.9], [1.182, 4.607, 19.685], [4.533, 0.358, 19.909], [6.126, 5.82, 20.158], [2.169, 7.057, 21.071], [3.772, 4.765, 21.06], [7.139, 0.645, 21.203], [3.15, 1.857, 22.017], [4.735, 6.992, 22.475], [6.216, 4.432, 22.631]]}}], "notes_on_the_results": {"notes": ["the search could add or remove atoms at the chemical potentials given, as if from a reservoir, and the interface energy includes what that gained; had the two crystals been their only source, with pure elements left over, the same cells would give 0.81 J/m², or less if those elements reacted in turn"]}, "run_times": ["structure search with the learned potential PET-MAD (103 atoms): 560 s on 16 vCPUs (AMD EPYC).", "r²SCAN relaxation in our DFT code (103 atoms): 146 s on 16 vCPUs (AMD EPYC).", "r²SCAN single point in our DFT code (103 atoms): 294 s on 16 vCPUs (AMD EPYC)."]}